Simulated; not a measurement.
{"formula": "BaTeS3", "space_group": "Pna2_1", "property": "dielectric response", "method": {"name": "r²SCAN perturbation theory for the field, and r²SCAN+rVV10 finite displacements for the vibrations, at 0 K", "program": "dft", "known_error": "In our tests against measurements, in r²SCAN, electronic permittivities of main-group and closed-shell compounds were typically 4% too high (65 crystals), and static ones under 20 were 4% off (85, mostly measured at room temperature)."}, "notes": ["The indices and the reflectance, at normal incidence, hold well below the gap and above the vibrations, and the polarisability is by Clausius and Mossotti's relation. A single permittivity is a mean over directions, and the single index and the reflectance follow from the mean electronic permittivity. The principal indices are listed lowest first, and the birefringence is their spread.", "Tensors have x along a and y in the plane of a and b, and a Born tensor is that of the atom at its site's listed position, with a row for each direction of the field. An element's sites are numbered in the structure's order.", "The listed frequencies are harmonic, at Γ and transverse, with each degenerate set given once. Stability away from Γ wasn't calculated.", "The static permittivity is for a cell that keeps its shape, so it leaves out any part from a piezoelectric strain.", "The values leave out spin–orbit coupling.", "The remaining notes are on the crystal's structure and ground state.", "The gap in r²SCAN+rVV10 is typically 20 to 30% too narrow, by our tests.", "With spin–orbit coupling a gap in r²SCAN+rVV10 is usually too narrow, so it needn't be nearer the real one than the gap without."], "caution": "The crystal's structure or ground state is in some doubt; see the notes after the results.", "values": {"static_permittivity": 12.5, "electronic_permittivity": 6.58, "ionic_permittivity": 5.9, "refractive_index": 2.57, "principal_refractive_indices": [2.519, 2.531, 2.644], "birefringence": 0.125, "reflectance_below_the_gap": 0.193, "electronic_polarisability_Å3_per_formula_unit": 22.1, "static_permittivity_tensor": [[12.1, 0, 0], [0, 12.4, 0], [0, 0, 13.0]], "electronic_permittivity_tensor": [[6.41, 0, 0], [0, 6.35, 0], [0, 0, 6.99]], "born_charges_e": [{"site": "Ba", "mean": 2.66, "tensor": [[2.61, -0.32, -0.53], [-0.06, 2.66, -0.35], [0.12, -0.35, 2.7]]}, {"site": "Te", "mean": 3.42, "tensor": [[3.68, -0.18, 0.18], [-1.14, 3.19, 0.63], [0.41, -0.26, 3.4]]}, {"site": "S1", "mean": -2.02, "tensor": [[-1.47, -0.1, 0.57], [0.02, -1.52, -0.18], [0.56, -0.66, -3.09]]}, {"site": "S2", "mean": -2.02, "tensor": [[-1.99, -0.57, -0.05], [-0.72, -2.35, -0.35], [-0.18, -0.39, -1.73]]}, {"site": "S3", "mean": -2.03, "tensor": [[-2.83, -0.7, -0.51], [-1.38, -1.98, -0.64], [0.09, -0.17, -1.29]]}], "infrared_active_frequencies_cm-1": [49, 57, 57, 60, 70, 72, 76, 80, 84, 88, 88, 96, 97, 101, 103, 105, 105, 115, 124, 129, 136, 145, 146, 150, 158, 165, 170, 171, 175, 190, 199, 201, 208, 311, 315, 326, 335, 342, 343, 347, 369, 371], "permittivity_that_each_adds": [0.08, 0.01, 0.01, 0.0, 0.18, 0.03, 0.12, 0.62, 0.53, 0.32, 0.0, 0.03, 0.01, 0.03, 0.0, 0.01, 0.08, 0.0, 0.18, 0.44, 0.02, 0.14, 0.01, 0.63, 0.17, 0.32, 0.01, 0.0, 0.05, 0.03, 0.1, 0.36, 0.04, 0.49, 0.3, 0.36, 0.14, 0.01, 0.03, 0.01, 0.01, 0.0], "other_optical_frequencies_cm-1": [42, 59, 67, 70, 79, 89, 112, 117, 140, 159, 198, 206, 315, 322, 365], "highest_polar_longitudinal_frequency_cm-1": 371}, "structure": {"cell": {"a": 7.886, "b": 6.919, "c": 10.451}, "sites": [["Ba", "4a", 0.1011, 0.041, 0], ["Te", "4a", 0.0539, 0.5334, 0.2191], ["S", "4a", 0.0012, 0.4054, 0.5002], ["S", "4a", 0.181, 0.8244, 0.2909], ["S", "4a", 0.2003, 0.8348, 0.7032]], "relaxed_in": "r²SCAN+rVV10", "starting_structure": "a calculated one from the Alexandria database"}, "ground_state": {"method": "r²SCAN+rVV10", "program": "dft", "energy_above_hull_meV_per_atom": 12, "magnetic_order": "none"}, "notes_on_the_results": {"notes": ["Of the 5.90 that the ions add to the mean permittivity, 0.63 comes from the vibration at 150 cm⁻¹ (kinetic energy 89% S), 0.62 from that at 80 cm⁻¹ (61% Ba and 30% Te) and 0.53 from that at 84 cm⁻¹ (59% Ba and 33% Te). The lowest vibration that adds 0.1 or more is at 70 cm⁻¹ (89% Ba), and adds 0.18. The polar vibrations' mean frequency, weighted by what each adds and taken over inverse squares, is 118 cm⁻¹. That leaves out those under 57 cm⁻¹, which together add only 0.09.", "The lowest optical vibration's kinetic energy is 44% Ba, 33% Te and 24% S, and the highest one's 84% S and 16% Te.", "The remaining notes are on the crystal's structure and ground state.", "The crystal lies 12 meV per atom above another structure of this formula, one from the Materials Project in space group Pnma."]}, "run_times": {"this_property": ["r²SCAN+rVV10 finite-difference Γ-point phonons with their ground state (20 atoms, 24 k-points): 4.2 min on 16 vCPUs (Intel Xeon).", "r²SCAN DFPT permittivity and Born charges with their ground state (20 atoms, 24 k-points, 120-point k-mesh for the density and further k-points of its own for the field's response): 3.6 min on 16 vCPUs (Intel Xeon).", "Together these used 2.1 vCPU-hours."]}}